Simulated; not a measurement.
{"formula": "Rh3Ir2Pt3", "space_group": "Immm", "property": "Mössbauer parameters", "of": {"nucleus": "193Ir"}, "method": {"name": "r²SCAN", "program": "dft", "known_error": "These runs use's own PAW data, which differ from the ground state's."}, "notes": ["Spin–orbit coupling is left out, which can move the gradients at and beside Ir and Pt. In our tests it moved some heavy elements' by next to nothing, and Bi's in Bi₂Se₃ by over half."], "caution": "Some of these results are doubtful; see the notes after them.", "structure": {"cell": {"a": 3.858, "b": 3.86, "c": 15.495}, "sites": [["Rh", "2a", 0, 0, 0], ["Rh", "4j", 0.5, 0, 0.3712], ["Ir", "4i", 0, 0, 0.2503], ["Pt", "2c", 0.5, 0.5, 0], ["Pt", "4j", 0.5, 0, 0.1267]], "relaxed_in": "r²SCAN", "starting_structure": "a calculated one from the Alexandria database"}, "values": {"sites": {"Ir": {"isomer_shift_mm_per_s": 0.09, "quadrupole_splitting_mm_per_s": 0.09}}}, "ground_state": {"method": "r²SCAN", "program": "dft", "energy_above_hull_meV_per_atom": 35, "magnetic_order": "none"}, "notes_on_the_results": {"notes": ["The parameters are for atoms at rest. Velocities are for the γ ray of 73 keV. The splitting has the sign of eQVzz, for the ground level's tabulated quadrupole moment Q of +751 mb (Stone, IAEA, INDC(NDS)-0833, 2021).", "At Ir, a coarser mesh of k-points changes the quadrupole splitting by 0.04 mm/s.", "So its gradient, in 10²¹ V/m², isn't given as a value: Vzz = +0.58 along c and η = 0.36.", "By Löwdin's projections in the DFT code, Ir's d orbitals hold 7.84 electrons, and dxy + dx²−y² − (dxz + dyz)/2 − dz² is 0.00, with z along the axis of Vzz. These counts move charge from anions to cations, so they compare only between sites with like neighbours, and to about 0.03 electron. A positive imbalance makes Vzz more positive, but uneven p orbitals, which aren't counted, often outweigh it.", "The isomer shift is against Ir metal, from the density at the nucleus by a straight line that is fitted to the measured shifts of 7 sites. So few sites make the known error itself unsure, and five of them are complex ions, which we calculated in salts of our own choice."]}, "run_times": {"this_property": ["r²SCAN single point with electric field gradients (8 atoms, 3,456 k-points): 82 s on 4 vCPUs (Intel Xeon).", "r²SCAN single point with electric field gradients on a coarser k-mesh as a check (8 atoms, 1,728 k-points): 54 s on 4 vCPUs (Intel Xeon).", "r²SCAN single point (8 atoms, 800 k-points): 40 s on 4 vCPUs (AMD EPYC).", "Together these used 12 vCPU-minutes."]}}